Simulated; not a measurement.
{"formula": "Fe2IrPt", "space_group": "I4/mmm", "property": "magnetic ground state among collinear orders", "method": {"name": "r²SCAN", "program": "dft", "known_error": "On metals of V to Ni other than oxides and halides in our tests, it told rightly whether a magnet has a net moment or is an antiferromagnet in 82 of 96, made strong magnets' net moments 14% too large on average, and gave moments to 13 of 22 that have no magnetic order. Its competing phases and elements may have used any of our builds. Put on one zero, their energies agreed within 0.13 meV per atom in nine of ten, but about one magnetic run in fifty ended in another state."}, "notes": ["The moments are spins alone, and a site's is that within a sphere whose radius is about 0.4 of its atom's shortest bond.", "The values with spin–orbit coupling rest on a further run, with no atom moved and the spins started along c. All the others leave it out.", "r²SCAN puts the magnetic metals Cr, Fe and Co too low in energy beside many of their compounds, so one that has been made can seem unstable, most of all where that element is among its competing phases.", "Plain r²SCAN's moments in the antiferromagnetic metals that we tested were about right where the measured ones are large, but 1 to 2 μB too high where those are about 2 μB or less. Plain r²SCAN also gives moments, small or large, to many metals that have no magnetic order."], "caution": "Some of these results are doubtful; see the notes after them.", "values": {"magnetic_order": "antiferromagnetic", "kind_of_order_is_decided_in_this_method": true, "net_moment_μB_per_formula_unit": 0.0, "site_moments_μB": {"Fe": [3.29, -3.29]}, "with_spin_orbit": {"sizes_of_spin_moments_μB": {"Fe": 3.28}}, "without_it_on_the_same_k_points": {"sizes_of_spin_moments_μB": {"Fe": 3.29}}, "list_of_orders": [{"order": "the ground state's order (spins opposed in all of the Fe–Fe pairs at 2.81 Å and all at 3.51 Å)", "energy_meV_per_magnetic_atom": -132}, {"order": "spins opposed in half of the Fe–Fe pairs at 2.81 Å and none at 3.51 Å", "energy_meV_per_magnetic_atom": -108}, {"order": "spins opposed in none of the Fe–Fe pairs at 2.81 Å and all at 3.51 Å", "energy_meV_per_magnetic_atom": -51}, {"order": "parallel spins", "energy_meV_per_magnetic_atom": 0}]}, "structure": {"cell": {"a": 3.94, "c": 7.006}, "sites": [["Fe", "4d", 0, 0.5, 0.25], ["Ir", "2a", 0, 0, 0], ["Pt", "2b", 0, 0, 0.5]], "relaxed_in": "r²SCAN", "starting_structure": "a calculated one from the Alexandria database"}, "ground_state": {"method": "r²SCAN", "program": "dft", "energy_above_hull_meV_per_atom": 5}, "notes_on_the_results": {"notes": ["By their coarse meshes of k-points, the list's energies can be several meV off.", "Spins are opposed in all of the Fe–Fe pairs at 2.79 Å and in all at 3.50 Å. The spins form alternating (101) layers, 1.7 Å apart.", "This is the lowest state found from 11 collinear starts. The list's distances and energies, per Fe, are from rougher runs with fewer k-points, on the structure relaxed from parallel spins. With the two compared states relaxed and with the full k-points, this state lies 141 meV per Fe below parallel spins. The list leaves out further states, from +19.4 up."]}}